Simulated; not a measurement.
{"material": "A free film of tetragonal (P4₂/nmc) Hf0.5Zr0.5O2 with (101) faces, 6 layers of cations thick, at its crystal's own lattice, bare, doped with 1 × (1 N for O and 1 F for O) in the cell", "series": ["A free film of tetragonal (P4₂/nmc) Hf0.5Zr0.5O2 with (101) faces, 6 layers of cations thick, at its crystal's own lattice, bare, doped with 1 × (a dopant's neutral group) in the cell. What changes is the dopant.", "A free film of a compound in the phase tetragonal (P4₂/nmc) with (101) faces, 6 layers of cations thick, at its crystal's own lattice, bare, doped with 1 × (1 N for O and 1 F for O) in the cell. What changes is the compound.", "A free film of Hf0.5Zr0.5O2, 6 layers of cations thick, with 4 in each, at its crystal's own lattice, doped with 1 × (1 N for O and 1 F for O) in the cell. What changes is the phase and its face."], "method": "Plane-wave PAW DFT in VASP 6.6.1, with static nuclei and a 600 eV cutoff, on a neutral periodic film of Hf12Zr12O46NF with 14 Å of vacuum and a dipole correction. It was cut from the crystal's r²SCAN+rVV10 structure (indexed on a cell of 3.580, 3.580 and 5.181 Å at 90.0°, 90.0° and 90.0°), with a face of 7.159 × 7.243 Å at 60.4°. Hf and Zr fill alternate planes, which cross the film. Energies are on a 1×2 k-mesh that is shifted off Γ. Levels are on a 2×2 one with Γ, which can miss a band's edge, and so are HSE06's energies, as differences from r²SCAN+rVV10's. One-shot HSE06 is HSE06's energy and levels on r²SCAN+rVV10's orbitals, without self-consistency. There is no vibrational energy, substrate or electrode. The cell has 24 cation sites, 4 in each layer, so the dopants aren't dilute. At each depth the learned potential PET-MAD, with an electrostatic term of ours, searched their sites and surroundings, from the undoped film's r²SCAN+rVV10 structure. The dopants stay in the named layers of cations, or for an anion beside them, and anything that only balances their charge may lie about a layer further. The middle is only 2 layers under a face's, so it isn't the bulk. It is both central layers, which dopants may share, so the sign of the vacuum's step there can depend on which the search took. r²SCAN+rVV10 relaxed the lowest few, with every atom free and steps from PET-MAD, and the other functionals' values are single points on the lowest that keeps the phase, or failing that the lowest. For the solution energy the undoped film takes up 1 HF and 1 NH3 and gives off 2 H2O, with molecules as free ones at 0 K. By our own mark, a doped film keeps its phase if the bonds of the half of its cations that lie furthest from the dopants are, as vectors, within 0.16 Å of the undoped film's on average.", "known_errors": ["r²SCAN+rVV10's segregation energies, against 4 estimated from annealed surfaces (Y in ZrO2 and Al2O3, Ca in MgO and Mg in Al2O3): 143% off on average (our mark is 50%), and 3 are too large in size; 4 of 4 have the right sign. This missed our marks. Their trends across dopants, and the solution energies, are unchecked.", "The crystals' ionisation energies in HSE06, one-shot or self-consistent, against 9 from photoemission on oxides and GaN: 7% off on average (our mark is 10%), and 3 are too large in size; the changes between them are 71% off (mark 50%), and 24 of 27 go the right way. This missed our marks.", "A search with twice the effort, from another seed, found a lower form, by over 0.05 eV a cell, in 3 of 35 of the dopants' depths that keep their phase. The largest gain was 1.05 eV a cell, or 70% of their mean solution energy.", "In PBEsol, Quantum ESPRESSO's energies for each area differ from VASP's by 1.1% on average, in 82 of our bare films.", "On average over the 306 of our bare Hf0.5Zr0.5O2 films that had both, one-shot HSE06 differs from self-consistent HSE06 by 0.2% in the energy for each area, +0.05 eV (+0.6%) in the ionisation energy and +0.13 eV (+2.4%) in the gap.", "A dopant's own empty level may be further off. One-shot gaps are wider than self-consistent ones by 10% in TiO2, 32% in CeO2, and within 5% of them in our other compounds that had both.", "A doped film often has several nearly tied forms, and which is lowest can change the vacuum's step by 1 eV, or as much as its whole size."], "doubts": ["Some of these results are doubtful; see the notes after them."], "thickness_at_the_crystal's_density_nm": 1.77, "segregation_energy_eV_per_N": {"about": "The film's energy with the dopants there, over that with them in its middle.", "in the top layer": {"r²SCAN+rVV10": -0.875, "r²SCAN": -0.851, "PBEsol": -0.873, "LDA": -0.888, "one-shot HSE06": -0.903, "methods_agree_on_the_sign": "yes"}, "in the second layer": {"r²SCAN+rVV10": -0.4, "r²SCAN": -0.489, "PBEsol": -0.326, "LDA": -0.143, "one-shot HSE06": -0.511, "methods_agree_on_the_sign": "yes"}}, "about_the_edges": "Against the vacuum beside each face. The film's own edges are its last filled and first empty levels, wherever in the film they lie.", "the_undoped_film's_own_edges_eV": {"r²SCAN+rVV10": {"top": {"ionisation_energy": 7.13, "electron_affinity": 2.75}, "bottom": {"ionisation_energy": 7.14, "electron_affinity": 2.77}, "gap": 4.37}, "one-shot HSE06": {"top": {"ionisation_energy": 7.87, "electron_affinity": 2.24}, "bottom": {"ionisation_energy": 7.89, "electron_affinity": 2.26}, "gap": 5.63}}, "about_the_sites": "Coordinations are Hoppe's effective ones, with their weighted bond lengths, and charges are Bader's.", "with_the_dopants": {"in the top layer": {"search": "PET-MAD relaxed 599 starts, of which 66 left the phase, and r²SCAN+rVV10 relaxed 6. Of PET-MAD's starts, 1 came from the forms that like dopants or hosts take. The others ended -0.47 (out of the phase), -0.46 (out of the phase), +0.00, +0.00 and +0.13 eV from this one.", "r²SCAN+rVV10_change_in_the_bonds_far_from_them_A": 0.01, "that_change_in_each_layer_from_the_top_A": [0.25, 0.11, 0.03, 0.01, 0.0, 0.01], "solution_energy_eV_per_N": {"r²SCAN+rVV10": 1.084, "r²SCAN": 1.071, "PBEsol": 0.903, "LDA": 0.942, "one-shot HSE06": 0.891, "methods_agree_on_the_sign": "yes"}, "change_from_the_undoped_film_in_the_top's_vacuum_over_the_bottom's_eV": {"r²SCAN+rVV10": -0.24, "r²SCAN": -0.23, "PBEsol": -0.21, "LDA": -0.2}, "the_film's_own_edges_eV": {"r²SCAN+rVV10": {"top": {"ionisation_energy": 6.85, "electron_affinity": 2.53}, "bottom": {"ionisation_energy": 7.1, "electron_affinity": 2.78}, "gap": 4.32}, "one-shot HSE06": {"top": {"ionisation_energy": 7.47, "electron_affinity": 2.02}, "bottom": {"ionisation_energy": 7.72, "electron_affinity": 2.27}, "gap": 5.45}}, "r²SCAN+rVV10_sites": [{"what": "N", "depth_under_the_top_layer_A": 0.63, "as": "1 N on 4 cations at 2.10 Å, -1.65 e"}, {"what": "F", "depth_under_the_top_layer_A": -1.2, "distances_to_those_before_A": [4.28], "as": "1 F on 2 cations at 2.29 Å, -0.82 e"}]}, "in the second layer": {"search": "PET-MAD relaxed 578 starts, of which 26 left the phase, and r²SCAN+rVV10 relaxed 4. Of PET-MAD's starts, 1 came from the forms that like dopants or hosts take. The others ended -0.09 (out of the phase), +0.00 and +0.01 eV from this one.", "r²SCAN+rVV10_change_in_the_bonds_far_from_them_A": 0.07, "that_change_in_each_layer_from_the_top_A": [0.49, 0.46, 0.27, 0.13, 0.05, 0.05], "solution_energy_eV_per_N": {"r²SCAN+rVV10": 1.559, "r²SCAN": 1.432, "PBEsol": 1.45, "LDA": 1.687, "one-shot HSE06": 1.282, "methods_agree_on_the_sign": "yes"}, "change_from_the_undoped_film_in_the_top's_vacuum_over_the_bottom's_eV": {"r²SCAN+rVV10": -0.82, "r²SCAN": -0.82, "PBEsol": -0.75, "LDA": -0.76}, "the_film's_own_edges_eV": {"r²SCAN+rVV10": {"top": {"ionisation_energy": 6.32, "electron_affinity": 2.42}, "bottom": {"ionisation_energy": 7.15, "electron_affinity": 3.26}, "gap": 3.9}, "one-shot HSE06": {"top": {"ionisation_energy": 7.06, "electron_affinity": 1.95}, "bottom": {"ionisation_energy": 7.9, "electron_affinity": 2.79}, "gap": 5.11}}, "r²SCAN+rVV10_sites": [{"what": "F", "depth_under_the_top_layer_A": 3.77, "as": "1 F on 3 cations at 2.24 Å, -0.80 e"}, {"what": "N", "depth_under_the_top_layer_A": 2.34, "distances_to_those_before_A": [2.74], "as": "1 N on 4 cations at 2.14 Å, -1.66 e"}]}, "in the middle": {"search": "PET-MAD relaxed 704 starts, of which 449 left the phase, and r²SCAN+rVV10 relaxed 6. Of PET-MAD's starts, 2 came from the forms that like dopants or hosts take. The others ended -0.63 (out of the phase), -0.12 (out of the phase), +0.02, +0.02 and +0.04 eV from this one.", "r²SCAN+rVV10_change_in_the_bonds_far_from_them_A": 0.07, "that_change_in_each_layer_from_the_top_A": [0.21, 0.15, 0.14, 0.05, 0.01, 0.01], "solution_energy_eV_per_N": {"r²SCAN+rVV10": 1.959, "r²SCAN": 1.922, "PBEsol": 1.777, "LDA": 1.83, "one-shot HSE06": 1.794, "methods_agree_on_the_sign": "yes"}, "change_from_the_undoped_film_in_the_top's_vacuum_over_the_bottom's_eV": {"r²SCAN+rVV10": -0.14, "r²SCAN": -0.14, "PBEsol": -0.13, "LDA": -0.13}, "the_film's_own_edges_eV": {"r²SCAN+rVV10": {"top": {"ionisation_energy": 6.98, "electron_affinity": 2.66}, "bottom": {"ionisation_energy": 7.14, "electron_affinity": 2.82}, "gap": 4.32}, "one-shot HSE06": {"top": {"ionisation_energy": 7.69, "electron_affinity": 2.15}, "bottom": {"ionisation_energy": 7.85, "electron_affinity": 2.31}, "gap": 5.54}}, "r²SCAN+rVV10_sites": [{"what": "N", "depth_under_the_top_layer_A": 6.5, "as": "1 N on 4 cations at 2.12 Å, -1.67 e"}, {"what": "F", "depth_under_the_top_layer_A": 4.93, "distances_to_those_before_A": [4.31], "as": "1 F on 4 cations at 2.36 Å, -0.82 e"}]}}, "r²SCAN+rVV10_structure_with_the_dopants_in_the_top_layer": {"cell_A": [[7.159, 0.0, 0.0], [3.58, 6.297, 0.0], [0.0, 0.0, 30.6]], "fractional_positions": {"F": "0.1543 0.3144 0.7716", "O": "0.6149 0.2791 0.7598; 0.6271 0.7328 0.7597; 0.1302 0.7531 0.7565; 0.2550 0.9893 0.7155; 0.8337 0.3926 0.7088; 0.2906 0.4105 0.7048; 0.4578 0.6296 0.6715; 0.9439 0.6125 0.6637; 0.9608 0.0673 0.6593; 0.4593 0.0756 0.6577; 0.5993 0.2997 0.6200; 0.1034 0.2821 0.6189; 0.1479 0.7254 0.6116; 0.6340 0.7276 0.6107; 0.2756 0.9504 0.5716; 0.7774 0.9529 0.5716; 0.3023 0.3894 0.5630; 0.8031 0.3923 0.5626; 0.9409 0.6182 0.5242; 0.4401 0.6164 0.5240; 0.4747 0.0502 0.5145; 0.9768 0.0509 0.5144; 0.6122 0.2768 0.4760; 0.1110 0.2777 0.4755; 0.6428 0.7133 0.4672; 0.1422 0.7148 0.4671; 0.2797 0.9410 0.4283; 0.7788 0.9413 0.4283; 0.3128 0.3764 0.4186; 0.8107 0.3764 0.4184; 0.9500 0.6001 0.3796; 0.4489 0.6004 0.3794; 0.9789 0.0422 0.3716; 0.4783 0.0431 0.3714; 0.6174 0.2664 0.3311; 0.1168 0.2666 0.3311; 0.6466 0.7065 0.3231; 0.1457 0.7066 0.3230; 0.2857 0.9269 0.2853; 0.7849 0.9274 0.2852; 0.3158 0.3694 0.2773; 0.8154 0.3701 0.2772; 0.4530 0.5935 0.2348; 0.9533 0.5936 0.2348; 0.9791 0.0388 0.2285; 0.4784 0.0388 0.2284", "Zr": "0.4574 0.5940 0.7376; 0.9402 0.6149 0.7321; 0.2856 0.9243 0.6400; 0.7843 0.9188 0.6399; 0.6233 0.2526 0.5439; 0.1224 0.2491 0.5433; 0.9612 0.5772 0.4477; 0.4614 0.5757 0.4476; 0.2991 0.9020 0.3524; 0.7990 0.9017 0.3524; 0.6387 0.2256 0.2583; 0.1389 0.2251 0.2582", "Hf": "0.4517 0.1102 0.7300; 0.9339 0.0809 0.7299; 0.7857 0.4276 0.6403; 0.2801 0.4220 0.6372; 0.1224 0.7547 0.5433; 0.6221 0.7525 0.5429; 0.4598 0.0800 0.4471; 0.9598 0.0800 0.4469; 0.2968 0.4072 0.3504; 0.7967 0.4074 0.3504; 0.6299 0.7398 0.2556; 0.1299 0.7396 0.2555", "N": "0.7691 0.9363 0.7118"}}, "notes_on_the_results": {"doubts": ["The film with the dopants in the top layer is only metastable. Another, in which the bonds far from them change by 0.49 Å, lies 0.47 eV a cell lower in r²SCAN+rVV10. No barrier towards the lower film was calculated, so this one may only rest on a shoulder on the way there.", "The film with the dopants in the second layer is only metastable. Another, in which the bonds far from them change by 0.54 Å, lies 0.09 eV a cell lower in r²SCAN+rVV10. No barrier towards the lower film was calculated, so this one may only rest on a shoulder on the way there.", "The film with the dopants in the middle is only metastable. Another, in which the bonds far from them change by 0.49 Å, lies 0.63 eV a cell lower in r²SCAN+rVV10. No barrier towards the lower film was calculated, so this one may only rest on a shoulder on the way there.", "With the dopants in the middle, a lower form only narrowly fails our mark for keeping the phase, so the values that count from there shouldn't be compared with like films'.", "The undoped film may have such a lower form too, whether or not its own record has found one, so this doesn't show that the dopants cause it."]}, "run_times": ["a crystal's r²SCAN+rVV10 relaxation in VASP, with steps from PET-MAD (12 atoms): 246 s on 16 vCPUs (AMD EPYC).", "a search of the faces with the learned potential PET-MAD, 2 runs (72 atoms): 333 to 535 s each on 16 vCPUs (AMD EPYC).", "a film's r²SCAN+rVV10 relaxation in VASP, with steps from PET-MAD, 22 runs (72 atoms): 754 to 2,390 s each on 16 vCPUs (AMD EPYC, Intel Xeon).", "a search of the dopants' sites with the learned potential PET-MAD, 12 runs (72 atoms): 299 to 700 s each on 32 vCPUs (AMD EPYC, Intel Xeon).", "a search of the dopants' sites with the learned potential PET-MAD, 3 runs (72 atoms): 42 to 120 s each on 8 vCPUs (AMD EPYC).", "a film's single points in VASP, in r²SCAN+rVV10, r²SCAN, PBEsol and the LDA, with Bader's charges by critic2, 4 runs (72 atoms): 1,402 to 1,831 s each on 16 vCPUs (AMD EPYC).", "a film's one-shot HSE06 single point in VASP, after one in r²SCAN+rVV10, 4 runs (72 atoms): 1,492 to 2,128 s each on 32 vCPUs (AMD EPYC, Intel Xeon).", "a crystal's single points in VASP, in r²SCAN+rVV10, r²SCAN, PBEsol and the LDA, with Bader's charges by critic2 (12 atoms): 261 s on 8 vCPUs (AMD EPYC).", "a crystal's one-shot HSE06 single point in VASP, after one in r²SCAN+rVV10 (12 atoms): 313 s on 8 vCPUs (AMD EPYC).", "a molecule's r²SCAN+rVV10 relaxation in VASP, and its single points in the other functionals, 3 runs (2 to 4 atoms): 344 to 496 s each on 16 vCPUs (AMD EPYC, Intel Xeon)."]}